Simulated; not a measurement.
{"material": "amorphous Si₆₉Al₂₅B₆ oxide", "family": "silicate glasses and oxynitrides", "design": {"base": "Si", "second": "Al", "second_percent": 25, "third": "B", "third_percent": 6, "fourth": null, "fourth_percent": 0, "nitrogen": 0}, "nominal_atomic_percent": {"Al": 8.79, "B": 2.11, "O": 64.85, "Si": 24.25}, "method": "The learned potential PET-MAD-S 1.6 cooled 6 melts of about 100 atoms (starting temperature 4400 to 4500 K) at 120 K/ps, with its pressure corrected to DFT's, to 45% of their starting temperature, and then to 300 K in a few ps. r²SCAN+rVV10 then relaxed each glass's atoms and volume at 0 K. Springs kept the hot anions from pairing. So fast a quench leaves more disorder than a real glass has, and the composition may really crystallise or unmix. VASP then calculated the cells in r²SCAN+rVV10 at one k-point, without spin. A cell counts as relaxed if no force is over 0.15 eV/Å. A learned potential proposes how the ions follow a strain or a field, and directions in which it slides are pinned. That can leave one cell's modulus a fifth too high. The moduli are Voigt's averages, an upper bound. Neighbours are counted within 1.32 times the cation's usual distance to its three nearest anions, and their means are over the cations. The mean bond length averages each kind of bond's median. The formation energy is from the elements' crystals and molecules, whose runs had their own cutoff and k-meshes, with no correction. The electrons' responses are plain r²SCAN's. The spectrum is of independent electrons on a finer mesh, with the empty bands raised by HSE06's shift. Tauc's line is fitted where α is 30,000 to 200,000 per cm, and no gap is given where it ends well below the cells' lowest transitions. The index is at 633 nm, from ε∞ in a finite field, with that spectrum's dispersion.", "check_against_measurements": {"summary": "Against measurements on dense films and bulk glasses of oxides and oxynitrides, this method's mean error, and its root-mean-square error in a change, were: density 1% low and 5% (45 cases); Young's modulus 18% low and 21% (29 cases); index 1% high and 3% (34 cases); dielectric constant κ 3% low and 37% (76 cases); Tauc gap 13% low and 23% (31 cases, and 1 with no value). Over amorphous materials of all sorts, they were 1% high and 2% for 50 bond lengths, and 1% high and 13% for 53 coordination numbers. No formation energy or thermal conductivity was compared.", "properties": {"density": {"bar": "met", "least_change_taken_as_resolved": "12%"}, "Young's modulus": {"bar": "missed, with an error in a change of 21% (23% among films), against a bar of 11% and 64% for predicting no change", "least_change_taken_as_resolved": "26%"}, "refractive index": {"bar": "missed, with an error in a change of 4.1% among films, against a bar of 3.5% and 19% for predicting no change", "least_change_taken_as_resolved": "7%"}, "dielectric constant κ": {"bar": "missed, with an error in a change of 37% (45% among films), against a bar of 15% and 90% for predicting no change", "least_change_taken_as_resolved": "57%"}, "Tauc gap": {"bar": "missed, with an error in a change of 23%, against a bar of 9% and 39% for predicting no change", "least_change_taken_as_resolved": "26%"}, "mean bond length": {"bar": "missed, with an error in a change of 2.7% among films, against a bar of 2% and 22% for predicting no change", "least_change_taken_as_resolved": "4%"}, "mean coordination number": {"bar": "missed, with an error in a change of 13% (15% among films), against a bar of 10% and 69% for predicting no change", "least_change_taken_as_resolved": "17%"}}}, "density_g_per_cm3": {"mean": 2.295, "standard_error": 0.016, "cells": 6}, "youngs_modulus_gpa": {"mean": 68.901, "standard_error": 2.49, "cells": 6}, "refractive_index": {"mean": 1.492, "standard_error": 0.003, "cells": 4}, "static_dielectric_constant": {"mean": 4.363, "standard_error": 0.03, "cells": 4}, "tauc_gap_ev": {"mean": 6.82, "standard_error": 0.072, "cells": 4}, "mean_coordination": {"mean": 3.972, "standard_error": 0.015, "cells": 6}, "mean_bond_length_angstrom": {"mean": 1.64, "standard_error": 0.003, "cells": 6}, "formation_energy_ev_per_atom": {"mean": -2.961, "standard_error": 0.007, "cells": 6}, "reuss_lower_bound_on_youngs_modulus_gpa": 61.769, "neighbours": {"Al": {"O": {"number": 4.132, "median_distance_angstrom": 1.745}}, "B": {"O": {"number": 2.923, "median_distance_angstrom": 1.368}}, "O": {"Al": {"number": 0.563, "median_distance_angstrom": 1.745}, "B": {"number": 0.098, "median_distance_angstrom": 1.368}, "Si": {"number": 1.494, "median_distance_angstrom": 1.618}}, "Si": {"O": {"number": 4.007, "median_distance_angstrom": 1.618}}}, "spectrum": {"note": "Near and below the gap it includes the defect states that so fast a quench leaves.", "photon_energy_ev": [5.8, 6.3, 6.8, 7.3, 7.8, 8.3, 8.8, 9.3, 9.8], "epsilon_2": [0.0, 0.001, 0.011, 0.045, 0.132, 0.26, 0.407, 0.603, 0.864]}, "notes_on_the_results": {"remarks": ["HSE06's highest filled and lowest empty levels at Γ, which may be a defect's, lie 6.47, 6.30, 6.28, 6.42 eV apart in the cells. It puts the six levels on each side of the gap 1.14 eV further apart, on average, than r²SCAN does.", "Tauc's line is fitted to the cells' mean r²SCAN spectrum of independent electrons, raised by that much, where α is 30,000 to 200,000 cm⁻¹. α first reaches 10,000 cm⁻¹ at 7.30 eV and 100,000 cm⁻¹ at 8.80 eV.", "The cells' own indices are 1.485, 1.488, 1.501, 1.493, and those cells' mean density is 2.304 g/cm³."]}, "run_times": ["melt and quench on the learned potential PET-MAD-S 1.6 (with VASP's single points, to correct its pressure), 6 runs (97 to 102 atoms): 5,555 to 7,754 s each on 4 vCPUs (AMD EPYC).", "r²SCAN+rVV10 relaxation in VASP, 6 runs (97 to 102 atoms): 246 to 356 s each on 16 vCPUs (AMD EPYC, Intel Xeon).", "r²SCAN response to a field in VASP, 4 runs (97 to 102 atoms): 981 to 1,810 s each on 16 vCPUs (AMD EPYC, Intel Xeon).", "r²SCAN+rVV10 force constants in VASP, 4 runs (97 to 102 atoms): 355 to 779 s each on 16 vCPUs (AMD EPYC, Intel Xeon).", "r²SCAN+rVV10 elastic constants in VASP, 6 runs (97 to 102 atoms): 605 to 1,428 s each on 16 vCPUs (AMD EPYC, Intel Xeon).", "HSE06 levels in VASP, 4 runs (97 to 102 atoms): 80 to 209 s each on 16 vCPUs (AMD EPYC, Intel Xeon).", "r²SCAN optical spectrum in VASP, 4 runs (97 to 102 atoms): 375 to 2,052 s each on 16 vCPUs (AMD EPYC, Intel Xeon).", "r²SCAN response to a field in VASP (again, by damped steps, as the Born charges had missed their sum rule), 3 runs (97 to 102 atoms): 953 to 3,114 s each on 16 vCPUs (AMD EPYC, Intel Xeon)."]}